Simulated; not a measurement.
{"step": "CH3CNCH3* → CH3CNCH2* + H*", "face": "NiSi(111)", "about": "Part of a network of reactions for the thermal atomic layer deposition of NiSi on itself. The slab was cut from the crystal at rev-vdW-DF2's lattice (a = 5.156, b = 3.364, c = 5.600 Å), and is 8.2 Å thick, with its lowest 57% of atoms held and Ni and Si outermost. In rev-vdW-DF2 it had the lowest surface energy, by only 1 to 3%, of 39 endings of 9 low-index faces that aren't polar, each in its smallest cell, at chemical potentials midway between those of the film's equilibria with its two neighbouring solids. In rev-vdW-DF2's tests of this slab with Cl, CO and an adatom, a finer k-mesh than the energies' moved an energy of adsorption by up to 0.01 eV (0.8%), a wider cell (where the site was the same) by 0.009 eV (0.7%), and more held layers by 0.03 eV (2.3%), where the percentages are of those energies' mean size.", "method": "Plane-wave PAW DFT in our DFT code. rev-vdW-DF2 made the structures and vibrations, from starts that learned potentials proposed, and r²SCAN+rVV10, optB88-vdW and RPBE are single points on those structures. optB88-vdW is close kin to rev-vdW-DF2, so their agreement shows little, and RPBE has no dispersion, so it binds large fragments too weakly. A star marks what is adsorbed. Each fragment is alone in its cell on a clean face, where a film that grows is crowded and rough. Energies are electronic, with no zero-point energy unless they say so. The slab is Ni42Si48, with its lowest 51 atoms held, in a cell of 1.16 nm² by 25 Å, with a dipole correction. Its k-mesh is 2×2 shifted for structures and 3×3 shifted for energies, which are extrapolated from a Gaussian smearing of 0.2 eV. Each energy had a search for lower electronic states. rev-vdW-DF2's also tested for a magnet, and the other methods have spin only where it found one. Wavenumbers are with the slab held still, so by the reduced mass the stretch of a bond to one of its atoms is too low, by up to about half where that atom is much the lighter. Reactants and products are each at their lowest found, and apart, from runs that aren't among those timed here. Atoms count as bonded within 1.22 times the sum of their covalent radii plus 0.1 Å, and hollows of different stacking aren't told apart.", "search": "The learned potential PET-MAD began 18 scans and 40 guesses with the bonds half made, and refined the lowest, which it also tried at 24 other places. Another learned potential climbed from 32 copies of the lowest tops. DFT tried 3 of the lowest paths, and a lower one may exist. Moves between sites and conformers are taken to be faster than the step. One calculator jumped between all these structures, which is the likely cause of any warning on its trajectory's energy.", "known_errors": ["Against 15 barriers of small molecules on Ru, Rh, Ir and NiAl, derived from measurements (three are those of functionals that match molecular beams, one of them RPBE), the mean absolute error was 0.41 eV (46% of the mean size) in rev-vdW-DF2, 0.50 (55%) in r²SCAN+rVV10, 0.35 (39%) in optB88-vdW and 0.16 (18%) in RPBE. On average rev-vdW-DF2 put the 7 from the gas 0.56 eV (77%) too low, the 5 splittings on the surface 0.29 eV (31%) too low and the 3 recombinations 0.28 eV (22%) too high. In rev-vdW-DF2, 29 differences between them of over 0.2 eV (0.87 on average) were 58% off, and 86% had the right sign. So rev-vdW-DF2 missed our pass mark (0.2 eV and 25%, with differences under 50% off and 85% right in sign). RPBE met it. Trends between faces are barely tested. No measured case had a halogen, a precursor or a large ligand, or was on Mo or a silicide.", "A random 162 steps were searched again on PET-MAD alone, about three times as hard and from another seed. In rev-vdW-DF2 its top was over 0.1 eV lower (about 14% of a typical barrier) in 24, and that much higher in 11. Only 10 of the lower ones were converged saddles that lead to the products, and those were at most 0.5 eV lower.", "As a test of the program alone, VASP made r²SCAN+rVV10 single points on the same structures for 1099 steps of smaller fragments without spin. Its barriers differed from our DFT code's by a mean 0.004 eV (0.6% of their mean size), and by at most 0.03."], "outcome": "The top is a saddle that was converged on DFT's forces, with a negative curvature along its mode. DFT relaxations from its two sides gave the structures before and after it. Those could stop at 0.05 eV/Å, so either may be a shelf and no true minimum.", "top_above_the_reactants_eV": {"rev-vdW-DF2": 1.3, "r²SCAN+rVV10": 1.28, "optB88-vdW": 1.42, "RPBE": 1.5, "range": "0.22 eV, 16% of their mean size (0.14 eV without RPBE)"}, "reaction_energy_eV": {"rev-vdW-DF2": 0.07, "r²SCAN+rVV10": -0.06, "optB88-vdW": 0.11, "RPBE": 0.37, "range": "0.43 eV, 282% of their mean size (0.17 eV without RPBE)", "signs": "differ"}, "rates": {"about": "By transition-state theory, at kT/h over the highest in free energy of the top and the two sides, with no tunnelling, diffusion or count of equivalent paths. Where two fragments meet, a constant is per site, and is to be multiplied by both coverages. The adsorbate's atoms vibrate harmonically on a rigid slab, with imaginary modes and those under 50 cm⁻¹ raised to that, which understates the entropy of what is loosely bound.", "°C": [200, 300, 400], "forward": {"rev-vdW-DF2_zero_point_change_to_the_top_eV": -0.18, "rev-vdW-DF2_prefactor_over_the_top_at_300_°C_per_s": "5.3e+11", "log10_rate_constant_per_s": {"rev-vdW-DF2": [-0.3, 1.8, 3.3], "r²SCAN+rVV10": [0.0, 2.0, 3.5], "optB88-vdW": [-1.5, 0.8, 2.5], "RPBE": [-2.4, 0.1, 1.8], "range": [2.4, 1.9, 1.7], "range_without_RPBE": [1.5, 1.2, 1.0]}}, "backward": {"rev-vdW-DF2_zero_point_change_to_the_top_eV": -0.06, "rev-vdW-DF2_prefactor_over_the_top_at_300_°C_per_s": "1.1e+13", "log10_rate_constant_per_s": {"rev-vdW-DF2": [0.5, 2.7, 4.3], "r²SCAN+rVV10": [-0.6, 1.8, 3.5], "optB88-vdW": [-0.3, 2.1, 3.7], "RPBE": [1.5, 3.6, 5.0], "range": [2.1, 1.8, 1.5], "range_without_RPBE": [1.1, 0.9, 0.8]}}}, "in_rev-vdW-DF2": {"apart": {"CH3CNCH3*": "C to 1 Si; N to 1 Si", "CH3CNCH2*": "C to 1 Si; N to 1 Si; C to 1 Ni and 1 Si", "H*": "H to 1 Si"}, "along_the_path": {"before": {"eV_against_the_top_on_the_structures_mesh": -0.94, "parting_C7–H8_Å": 1.1, "bonded": "C to 2 Si; N to 1 Si"}, "top": {"eV_against_the_top_on_the_structures_mesh": 0.0, "parting_C7–H8_Å": 1.75, "bonded": "C to 2 Si; N to 1 Si; H to 1 Ni"}, "after": {"eV_against_the_top_on_the_structures_mesh": -0.25, "parting_C7–H8_Å": 2.81, "bonded": "C to 2 Si; N to 1 Si; H to 1 Ni and 1 Si"}}, "at_the_top": {"bonds_to_the_slab_Å": {"C5–Si(s)": [1.97, 2.01], "N6–Si(s)": [1.87], "H8–Ni(s)": [1.61]}, "own_bonds_Å": {"C1–C5": 1.51, "C5–N6": 1.46, "N6–C7": 1.33}, "bader_charge_e": -1.62, "bader_charges_e": {"C1": 0.03, "C5": -0.74, "N6": -1.4, "C7": 0.51}, "work_function_eV": {"clean": 4.92, "with_it": 4.22}, "d_band_centre_of_the_bonded_atoms_when_clean_eV": -1.9, "largest_move_of_a_slab_atom_Å": 1.08, "wavenumbers_cm-1": "489i 146 161 215 253 304 331 370 375 499 627 671 759 803 825 1010 1060 1084 1189 1244 1350 1387 1419 1438 1480 2915 2973 3001 3021 3127", "structure_Å": "C1 0.00 0.00 2.51; H2 0.59 -0.46 3.32; H3 -1.06 0.03 2.82; H4 0.34 1.04 2.40; C5 0.20 -0.74 1.20; N6 -0.10 -2.16 1.22; C7 -1.14 -2.63 1.88; H8 -2.40 -2.54 0.66; H9 -1.61 -2.05 2.68; H10 -1.29 -3.72 1.89; Si(s) -0.78 -0.12 -0.39; Si(s) 1.84 -0.39 0.09; Si(s) 0.55 -3.06 -0.28; Ni(s) -3.37 -1.83 -0.40"}}, "notes_on_the_results": {"doubts": ["The top moves an atom of the slab by 1.08 Å, so it doesn't simply lie on the face as that was cut."]}, "run_times": ["a search for a fragment's poses with the learned potential PET-MAD (100 atoms): 461 s on 16 vCPUs (AMD EPYC).", "a search for a step's saddles with the learned potential PET-MAD (100 atoms): 797 s on 16 vCPUs (AMD EPYC).", "rev-vdW-DF2 search for a saddle and its ends in our DFT code, with the learned potential PET-MAD choosing the steps (100 atoms): 2,672 s on 16 vCPUs (Intel Xeon).", "rev-vdW-DF2 relaxation of a slab in our DFT code (90 atoms): 40 s on 16 vCPUs (AMD EPYC).", "rev-vdW-DF2 single point on a slab in our DFT code, with a search for lower electronic states, 3 runs (90 to 100 atoms): 27 to 303 s each on 16 vCPUs (AMD EPYC).", "r²SCAN+rVV10 single point on a slab in our DFT code, with a search for lower electronic states, 2 runs (90 to 100 atoms): 126 to 427 s each on 16 vCPUs (AMD EPYC, Intel Xeon).", "optB88-vdW single point on a slab in our DFT code, with a search for lower electronic states, 2 runs (90 to 100 atoms): 44 to 150 s each on 16 vCPUs (AMD EPYC, Intel Xeon).", "RPBE single point on a slab in our DFT code, with a search for lower electronic states, 2 runs (90 to 100 atoms): 29 to 65 s each on 16 vCPUs (AMD EPYC, Intel Xeon).", "searches for saddles and their ends with a learned potential, and not DFT (100 atoms): 7 s on one shared H100.", "rev-vdW-DF2 force constants of an adsorbate by finite differences in our DFT code, 2 runs (100 atoms): 509 to 1,605 s each on 16 vCPUs (AMD EPYC, Intel Xeon)."]}